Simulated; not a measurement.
{"material": "amorphous SiO₂/largely crystalline HfO₂ with an oxide layer of 75% Nb and 25% Te", "family": "dipole layers between amorphous silica and largely crystalline hafnia", "design": {"dopant": "Te", "codopant": "Nb", "share": 75}, "added_cations_1e14_per_cm2": {"Nb": 5.44, "Te": 1.81}, "method": "Learned potentials made this structure. NEP89 quenched the two films, and PET-MAD relaxed them, and then, with every mass set to 25 u, melted the middle of the stack at 5000 K, held it at 3200 K for 4.5 ps, cooled it to 1400 K in 9 ps and then to 100 K, and relaxed it. r²SCAN at 500 eV (PAW, Γ point, dipole correction) then relaxed it for up to 12 steps, towards 0.12 eV/Å. Atoms tagged 0 stayed where the potentials put them, and those tagged 2 moved as one body. The undoped stacks' and crystalline oxides' values were calculated beforehand in the DFT code, with the same PAW files. A threshold shift is the vacuum step of a blank, which is the same stack with a layer of HfO₂, less this stack's.", "check_against_measurements": "This method missed its check: for six elements, differences between mean shifts were 0.32 V off, where 0.25 was allowed and predicting no change gives 0.44. That supports a large change's direction, and not its size. The other quantities are unchecked. No measured shift was compared for Nb. No measured shift was compared for Te.", "limits": "There is no silicon channel, gate metal or fixed charge, and the layer was put at the interface by hand. The potentials have no explicit long-range electrostatics. PET-MAD's energies favour large dipoles more than r²SCAN's do, so it probably exaggerates differences between layers. The slab's free faces can set its gap. The melt's height is fixed by an assumed volume for each oxide, which the added thickness mostly repeats.", "note": "This is one small glass. Its step scatters from glass to glass by 0.6 to 1.2 V, depending on the layer, so only the mean of many is a prediction. A state's shares are as the DFT code divides it among the atoms, and another division would give other shares.", "zero_of_the_shifts": "The blank only adds HfO₂ to HfO₂, which should shift nothing, yet its vacuum step lies 0.26 ± 0.05 V from that of the stack with no layer, for an unknown cause. So the zero of these shifts is unsure by about that much, and those from the blank were mostly more negative than the measured ones.", "threshold_shift_of_all_cells_V": {"mean": -0.487, "standard_error": 0.064, "cells": 126, "mean_from_the_stack_with_no_layer": -0.21}, "r2SCAN": {"vacuum_step_hafnia_less_silica_eV": -0.87, "slab_gap_eV": 2.901, "highest_filled_state_shares": {"Si": 0.02, "O": 0.83, "Hf": 0.02, "Te": 0.12, "Nb": 0.01}, "lowest_empty_state_shares": {"Si": 0.01, "O": 0.3, "Hf": 0.06, "Te": 0.01, "Nb": 0.63}, "threshold_shift_V": -0.67, "largest_force_left_eV_per_angstrom": 0.061, "dopants": {"Nb": {"effective_coordination_number": 5.02, "oxygen_bond_angstrom": 1.941, "share_of_its_oxygens_on_Si": 0.29, "share_of_its_oxygens_on_Hf": 0.64}, "Te": {"effective_coordination_number": 3.1, "oxygen_bond_angstrom": 1.912, "share_of_its_oxygens_on_Si": 0.29, "share_of_its_oxygens_on_Hf": 0.71}}, "Si_O_Si_bridges": 39, "oxygens_on_one_Si": 17, "O_O_bonds": 0}, "structure_from_the_learned_potentials": {"cell_angstrom": [10.5, 10.5, 30.0], "elements": "Si O Si O O O O Si Si Si O Si Si O O O O O Si O O O Si Si O O Si O O Si Si O Si O O O O O Si O O Si O O O O O Si Si O O O O Si Si O O O O O O Si Si O O O O Si O Si O O O Hf Hf O Hf Hf O Hf Hf O O O O O O O O O Hf Hf Hf O O O O O O O Hf Hf Hf Hf O O O O Hf O O O Hf O O Hf O O O O O Hf O O O O O Hf O O O O Hf O Hf Hf Hf Hf O O O O O Hf Te O O Nb O O Nb Nb O O Nb Nb Te O O O O O O O O O O O O Nb O", "tags": "111110010000110110011101010101100001001110000101001011000001110010111011222111211211211111222111121211121212111112122212112122121112111112111221111111111111111111111111111", "positions_angstrom": [[6.146, 6.011, 9.491], [2.248, 7.298, 9.716], [0.62, 3.332, 11.98], [9.938, 6.208, 13.618], [7.244, 0.283, 9.774], [4.228, 0.771, 5.978], [3.615, 0.023, 8.332], [0.651, 7.336, 9.676], [8.544, 1.323, 6.093], [1.654, 8.799, 6.598], [7.317, 7.693, 6.075], [6.32, 3.353, 6.13], [2.794, 3.527, 10.261], [6.372, 2.556, 10.346], [10.498, 6.438, 8.519], [6.69, 5.892, 10.997], [0.36, 4.878, 11.489], [3.289, 8.769, 6.429], [4.272, 9.977, 6.947], [6.028, 0.34, 12.051], [8.167, 3.127, 15.719], [1.823, 4.774, 13.649], [1.027, 1.058, 5.809], [5.496, 3.034, 9.092], [3.034, 5.487, 7.994], [3.982, 2.648, 9.58], [7.544, 6.204, 6.717], [10.399, 7.755, 10.936], [8.376, 9.32, 7.958], [4.391, 1.914, 15.554], [7.197, 2.408, 16.915], [3.107, 3.1, 7.104], [0.102, 6.146, 6.939], [7.594, 2.522, 5.545], [7.888, 10.376, 5.678], [5.669, 2.352, 16.458], [9.104, 5.886, 6.41], [1.35, 9.315, 8.139], [0.342, 0.774, 10.84], [9.801, 0.026, 9.855], [2.21, 2.975, 11.661], [2.081, 4.222, 7.639], [1.308, 1.248, 7.414], [0.946, 4.78, 6.632], [2.177, 1.953, 5.031], [10.441, 2.328, 10.883], [8.712, 1.345, 7.738], [6.915, 1.209, 11.058], [7.343, 9.203, 6.678], [6.665, 4.953, 6.137], [3.974, 3.177, 14.684], [1.139, 9.95, 5.551], [4.874, 0.618, 14.745], [3.407, 6.198, 9.402], [8.544, 0.18, 8.862], [5.803, 9.532, 7.07], [6.145, 2.661, 7.608], [0.892, 7.412, 6.289], [7.179, 6.339, 8.296], [5.105, 5.679, 13.595], [1.619, 3.672, 9.101], [0.894, 10.071, 13.792], [2.012, 0.276, 8.526], [4.918, 3.121, 5.293], [3.304, 5.064, 10.568], [10.025, 1.533, 5.449], [1.764, 0.626, 10.051], [3.516, 8.47, 14.542], [5.512, 4.62, 9.022], [3.613, 2.255, 5.804], [4.82, 6.983, 9.422], [7.356, 6.216, 17.752], [1.979, 9.776, 23.12], [8.985, 8.105, 24.251], [0.246, 5.668, 22.642], [0.196, 6.579, 20.832], [9.055, 2.696, 21.983], [3.389, 5.067, 14.927], [8.994, 4.679, 23.148], [0.264, 8.163, 17.429], [5.326, 7.481, 20.316], [7.236, 6.86, 24.378], [3.803, 3.122, 18.514], [5.664, 2.02, 20.121], [5.483, 1.713, 23.825], [0.531, 2.027, 17.903], [7.313, 6.458, 20.674], [1.752, 2.134, 20.168], [9.126, 4.858, 19.525], [0.55, 0.168, 12.322], [3.726, 0.377, 23.658], [7.227, 0.377, 23.669], [5.482, 8.113, 24.244], [4.927, 0.064, 18.636], [3.763, 3.728, 21.618], [10.303, 8.895, 14.079], [1.994, 7.539, 18.394], [3.738, 9.299, 24.961], [7.322, 1.29, 21.817], [8.986, 1.709, 23.841], [0.198, 0.621, 19.701], [6.195, 10.046, 13.853], [3.701, 1.498, 19.567], [3.746, 5.672, 22.641], [3.683, 8.728, 20.128], [1.985, 1.713, 23.823], [7.222, 3.888, 21.298], [1.974, 7.206, 22.444], [6.895, 0.426, 19.619], [3.762, 1.245, 21.768], [10.256, 4.432, 17.29], [5.406, 5.364, 19.362], [1.989, 2.814, 22.083], [5.496, 4.685, 23.138], [7.55, 1.138, 17.83], [0.225, 0.375, 23.668], [5.476, 7.205, 22.438], [3.735, 6.858, 24.381], [2.417, 9.541, 13.918], [0.231, 9.295, 24.969], [7.614, 7.521, 12.929], [3.514, 9.156, 18.015], [7.225, 9.298, 24.969], [2.527, 4.878, 16.666], [1.995, 4.683, 23.139], [0.236, 6.854, 24.388], [0.536, 9.196, 20.531], [7.251, 5.669, 22.64], [0.249, 3.807, 21.601], [1.656, 4.727, 19.326], [7.579, 8.969, 15.06], [5.484, 9.778, 23.109], [3.438, 4.975, 18.386], [8.829, 10.273, 20.041], [8.57, 5.126, 16.528], [9.04, 8.279, 20.547], [5.483, 2.729, 22.043], [1.982, 8.108, 24.249], [6.753, 8.956, 20.26], [9.438, 2.329, 19.923], [0.125, 1.202, 21.856], [8.988, 7.202, 22.443], [8.979, 9.772, 23.123], [1.864, 7.649, 20.463], [1.06, 6.245, 12.72], [8.202, 1.723, 11.911], [9.625, 7.038, 16.153], [7.224, 4.841, 19.504], [0.643, 0.697, 14.973], [7.708, 0.987, 14.343], [6.757, 5.78, 12.947], [1.328, 0.698, 16.754], [2.269, 0.173, 18.71], [5.093, 7.718, 18.265], [0.139, 3.735, 18.982], [8.811, 7.742, 14.432], [5.945, 7.177, 16.63], [4.181, 8.595, 16.096], [9.436, 7.701, 18.768], [7.406, 3.993, 13.14], [10.366, 10.115, 17.774], [10.304, 2.923, 13.351], [4.842, 5.674, 16.536], [7.621, 5.989, 14.924], [1.863, 9.332, 16.576], [3.074, 1.394, 16.416], [3.544, 6.271, 20.687], [4.862, 8.572, 13.657], [2.785, 7.036, 14.513], [8.444, 2.491, 13.635], [7.385, 3.742, 17.89]]}, "structure_after_r2SCAN": {"cell_angstrom": [10.5, 10.5, 30.0], "elements": "Si O Si O O O O Si Si Si O Si Si O O O O O Si O O O Si Si O O Si O O Si Si O Si O O O O O Si O O Si O O O O O Si Si O O O O Si Si O O O O O O Si Si O O O O Si O Si O O O Hf Hf O Hf Hf O Hf Hf O O O O O O O O O Hf Hf Hf O O O O O O O Hf Hf Hf Hf O O O O Hf O O O Hf O O Hf O O O O O Hf O O O O O Hf O O O O Hf O Hf Hf Hf Hf O O O O O Hf Te O O Nb O O Nb Nb O O Nb Nb Te O O O O O O O O O O O O Nb O", "tags": "111110010000110110011101010101100001001110000101001011000001110010111011222111211211211111222111121211121212111112122212112122121112111112111221111111111111111111111111111", "positions_angstrom": [[6.104, 6.06, 9.46], [2.211, 7.313, 9.716], [0.513, 3.498, 11.889], [9.774, 6.463, 13.512], [7.288, 0.322, 9.831], [4.228, 0.771, 5.978], [3.615, 0.023, 8.332], [0.621, 7.42, 9.623], [8.544, 1.323, 6.093], [1.654, 8.799, 6.598], [7.317, 7.693, 6.075], [6.32, 3.353, 6.13], [2.79, 3.576, 10.282], [6.446, 2.653, 10.287], [10.498, 6.438, 8.519], [6.615, 5.999, 10.976], [0.296, 5.057, 11.405], [3.289, 8.769, 6.429], [4.272, 9.977, 6.947], [5.952, 0.545, 12.024], [8.004, 3.5, 15.725], [1.666, 5.058, 13.625], [1.027, 1.058, 5.809], [5.493, 3.083, 9.082], [3.034, 5.487, 7.994], [3.998, 2.686, 9.639], [7.544, 6.204, 6.717], [10.327, 7.936, 10.82], [8.376, 9.32, 7.958], [4.174, 2.267, 15.505], [6.963, 2.835, 16.872], [3.107, 3.1, 7.104], [0.102, 6.146, 6.939], [7.594, 2.522, 5.545], [7.888, 10.376, 5.678], [5.446, 2.745, 16.395], [9.104, 5.886, 6.41], [1.35, 9.315, 8.139], [0.314, 0.924, 10.777], [9.831, 0.096, 9.807], [2.11, 3.1, 11.671], [2.081, 4.222, 7.639], [1.308, 1.248, 7.414], [0.946, 4.78, 6.632], [2.177, 1.953, 5.031], [10.374, 2.474, 10.781], [8.712, 1.345, 7.738], [6.94, 1.328, 11.056], [7.343, 9.203, 6.678], [6.665, 4.953, 6.137], [3.746, 3.527, 14.64], [1.139, 9.95, 5.551], [4.68, 0.979, 14.694], [3.382, 6.23, 9.391], [8.544, 0.18, 8.862], [5.803, 9.532, 7.07], [6.145, 2.661, 7.608], [0.892, 7.412, 6.289], [7.179, 6.339, 8.296], [4.979, 5.964, 13.554], [1.633, 3.686, 9.103], [0.745, 10.364, 13.778], [2.012, 0.276, 8.526], [4.918, 3.121, 5.293], [3.31, 5.11, 10.568], [10.025, 1.533, 5.449], [1.758, 0.718, 10.031], [3.353, 8.817, 14.492], [5.478, 4.666, 8.984], [3.613, 2.255, 5.804], [4.785, 7.033, 9.358], [7.098, 6.693, 17.694], [1.683, 10.317, 23.044], [8.689, 8.646, 24.174], [-0.05, 6.209, 22.566], [-0.1, 7.096, 20.749], [8.763, 3.228, 21.905], [3.214, 5.428, 14.882], [8.699, 5.22, 23.072], [0.013, 8.617, 17.337], [5.039, 8.001, 20.249], [6.94, 7.401, 24.302], [3.521, 3.644, 18.445], [5.362, 2.55, 20.06], [5.187, 2.254, 23.749], [0.27, 2.49, 17.829], [7.05, 6.969, 20.588], [1.444, 2.706, 20.063], [8.843, 5.349, 19.345], [0.441, 0.383, 12.282], [3.43, 0.918, 23.581], [6.931, 0.918, 23.593], [5.187, 8.654, 24.168], [4.656, 0.571, 18.591], [3.464, 4.264, 21.554], [10.193, 9.157, 14.075], [1.724, 8.023, 18.336], [3.442, 9.84, 24.884], [7.034, 1.808, 21.736], [8.69, 2.25, 23.765], [-0.099, 1.11, 19.626], [6.037, 10.395, 13.867], [3.408, 2.019, 19.485], [3.45, 6.213, 22.565], [3.412, 9.238, 20.052], [1.689, 2.254, 23.747], [6.944, 4.409, 21.234], [1.678, 7.747, 22.368], [6.603, 0.934, 19.594], [3.44, 1.787, 21.688], [10.077, 4.836, 17.206], [5.129, 5.879, 19.307], [1.685, 3.351, 22.007], [5.2, 5.226, 23.062], [7.308, 1.582, 17.812], [-0.071, 0.916, 23.592], [5.18, 7.746, 22.362], [3.439, 7.399, 24.305], [2.284, 9.903, 13.892], [-0.065, 9.836, 24.893], [7.474, 7.754, 12.84], [3.262, 9.661, 17.949], [6.929, 9.839, 24.893], [2.284, 5.347, 16.593], [1.699, 5.224, 23.063], [-0.06, 7.395, 24.311], [0.253, 9.718, 20.49], [6.955, 6.21, 22.564], [-0.052, 4.352, 21.505], [1.394, 5.272, 19.262], [7.462, 9.268, 14.961], [5.188, 10.319, 23.032], [3.167, 5.499, 18.315], [8.55, 10.781, 19.971], [8.364, 5.517, 16.546], [8.749, 8.791, 20.467], [5.178, 3.278, 21.97], [1.686, 8.649, 24.173], [6.479, 9.47, 20.241], [9.164, 2.84, 19.859], [-0.143, 1.744, 21.785], [8.692, 7.743, 22.366], [8.683, 10.313, 23.047], [1.569, 8.172, 20.392], [0.9, 6.458, 12.636], [8.174, 1.863, 11.967], [9.416, 7.39, 16.11], [6.947, 5.353, 19.418], [0.425, 1.041, 14.891], [7.507, 1.328, 14.419], [6.636, 6.007, 12.924], [1.064, 1.147, 16.698], [1.988, 0.654, 18.665], [4.88, 8.236, 18.195], [-0.074, 4.202, 18.938], [8.66, 8.008, 14.336], [5.705, 7.626, 16.578], [3.932, 8.989, 16.06], [9.169, 8.242, 18.681], [7.284, 4.199, 13.119], [10.123, 10.586, 17.695], [10.188, 3.172, 13.265], [4.62, 6.124, 16.5], [7.479, 6.274, 14.868], [1.612, 9.781, 16.528], [2.875, 1.75, 16.398], [3.264, 6.798, 20.622], [4.742, 8.89, 13.674], [2.64, 7.379, 14.422], [8.338, 2.756, 13.655], [7.054, 4.189, 17.833]]}, "run_times": ["melt and quench of 2 cells with the learned potential PET-MAD, 64 runs (171 atoms): 3,088 to 7,959 s each on 4 vCPUs (AMD EPYC, Intel Xeon).", "r²SCAN relaxation, 128 runs (171 atoms): 127 to 1,144 s each on 16 vCPUs (AMD EPYC, Intel Xeon).", "HSE06 single point, 4 runs (171 atoms): 452 to 833 s each on 16 vCPUs (AMD EPYC, Intel Xeon)."]}